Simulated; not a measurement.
{"material": "amorphous SiO₂/largely crystalline HfO₂ with an oxide layer of 75% Lu and 25% Al", "family": "dipole layers between amorphous silica and largely crystalline hafnia", "design": {"dopant": "Al", "codopant": "Lu", "share": 75}, "added_cations_1e14_per_cm2": {"Al": 1.81, "Lu": 5.44}, "method": "Learned potentials made this structure. NEP89 quenched the two films, and PET-MAD relaxed them, and then, with every mass set to 25 u, melted the middle of the stack at 5000 K, held it at 3200 K for 4.5 ps, cooled it to 1400 K in 9 ps and then to 100 K, and relaxed it. r²SCAN at 500 eV (PAW, Γ point, dipole correction) then relaxed it for up to 12 steps, towards 0.12 eV/Å. Atoms tagged 0 stayed where the potentials put them, and those tagged 2 moved as one body. The undoped stacks' and crystalline oxides' values were calculated beforehand in the DFT code, with the same PAW files. A threshold shift is the vacuum step of a blank, which is the same stack with a layer of HfO₂, less this stack's.", "check_against_measurements": "This method missed its check: for six elements, differences between mean shifts were 0.32 V off, where 0.25 was allowed and predicting no change gives 0.44. That supports a large change's direction, and not its size. The other quantities are unchecked. Measured with Al alone, in other stacks: +40 mV for each 10¹⁴/cm² (Suarez-Segovia et al., IEEE Electron Device Letters), and +0.12 V for 0.56 nm of its oxide (Zheng et al., IEEE Transactions on Electron Devices, 2022). No measured shift was compared for Lu.", "limits": "There is no silicon channel, gate metal or fixed charge, and the layer was put at the interface by hand. The potentials have no explicit long-range electrostatics. PET-MAD's energies favour large dipoles more than r²SCAN's do, so it probably exaggerates differences between layers. The slab's free faces can set its gap. The melt's height is fixed by an assumed volume for each oxide, which the added thickness mostly repeats.", "note": "This is one small glass. Its step scatters from glass to glass by 0.6 to 1.2 V, depending on the layer, so only the mean of many is a prediction. A state's shares are as the DFT code divides it among the atoms, and another division would give other shares.", "zero_of_the_shifts": "The blank only adds HfO₂ to HfO₂, which should shift nothing, yet its vacuum step lies 0.26 ± 0.05 V from that of the stack with no layer, for an unknown cause. So the zero of these shifts is unsure by about that much, and those from the blank were mostly more negative than the measured ones. This layer's mean shift is negative from the blank and positive from the stack with no layer, so the calculation doesn't show which way it moves a threshold.", "threshold_shift_of_all_cells_V": {"mean": -0.116, "standard_error": 0.075, "cells": 128, "mean_from_the_stack_with_no_layer": 0.149}, "r2SCAN": {"vacuum_step_hafnia_less_silica_eV": -3.091, "slab_gap_eV": 3.055, "highest_filled_state_shares": {"O": 0.92, "Si": 0.04, "Hf": 0.0, "Al": 0.0, "Lu": 0.04}, "lowest_empty_state_shares": {"O": 0.41, "Si": 0.0, "Hf": 0.59, "Al": 0.0, "Lu": 0.01}, "threshold_shift_V": 1.598, "largest_force_left_eV_per_angstrom": 0.103, "dopants": {"Al": {"effective_coordination_number": 3.99, "oxygen_bond_angstrom": 1.777, "share_of_its_oxygens_on_Si": 0.5, "share_of_its_oxygens_on_Hf": 0.5}, "Lu": {"effective_coordination_number": 5.11, "oxygen_bond_angstrom": 2.217, "share_of_its_oxygens_on_Si": 0.53, "share_of_its_oxygens_on_Hf": 0.5}}, "Si_O_Si_bridges": 38, "oxygens_on_one_Si": 20, "O_O_bonds": 0}, "HSE06_on_that_structure": {"vacuum_step_hafnia_less_silica_eV": -3.285, "slab_gap_eV": 4.103}, "structure_from_the_learned_potentials": {"cell_angstrom": [10.5, 10.5, 29.0], "elements": "O Si Si O O Si Si O O Si O O Si O O O O O Si O O O O O O O O O Si O O Si O O O Si Si O O O Si O O O Si O O Si O O Si Si Si O Si O O O O Si O O Si Si Si O Si Si O O O O Hf Hf O Hf Hf O O O Hf Hf O O O O O O O O O O Hf O O O Hf Hf Hf O O O O O O Hf O Hf O O O O O O O O O Hf Hf Hf O O O Hf O O O Hf O O Hf Hf Hf O O Hf O O Hf O O Hf O Hf Al O Lu Lu Lu Lu O O O O Lu O O O Al O O O O Lu", "tags": "10001011111010010011000010101010111011110000100001011100011010100010011012111211221212221212222112122111222112121122222121111112121121222211112211111111111111111111", "positions_angstrom": [[10.28, 0.247, 9.847], [2.773, 7.508, 6.15], [5.548, 6.995, 6.954], [3.584, 1.217, 7.895], [2.037, 1.905, 9.945], [3.217, 6.475, 8.66], [0.641, 1.412, 10.64], [0.777, 7.52, 15.202], [7.824, 7.467, 14.25], [7.639, 2.206, 13.057], [10.191, 2.658, 10.833], [2.497, 7.604, 7.749], [2.917, 9.499, 17.237], [8.548, 8.969, 5.992], [0.393, 4.509, 6.728], [7.417, 0.887, 12.175], [6.854, 7.806, 7.466], [10.115, 5.268, 9.091], [3.466, 1.228, 9.502], [2.534, 5.25, 16.114], [9.142, 8.653, 8.562], [6.147, 5.694, 6.192], [2.276, 0.732, 5.762], [8.913, 0.657, 7.529], [5.017, 4.096, 12.871], [10.33, 0.14, 5.384], [3.432, 10.255, 10.096], [8.212, 4.478, 7.436], [1.803, 8.671, 14.629], [4.796, 1.503, 5.612], [0.986, 0.605, 12.06], [2.027, 4.667, 6.682], [3.183, 6.874, 10.215], [7.59, 3.688, 12.286], [4.775, 2.164, 9.954], [0.05, 9.358, 8.982], [5.928, 3.186, 9.436], [6.811, 6.209, 12.21], [8.134, 8.865, 11.94], [3.551, 1.674, 13.219], [6.69, 4.342, 6.893], [7.545, 0.778, 5.268], [4.416, 7.71, 5.998], [2.776, 3.269, 6.272], [7.063, 10.028, 11.287], [5.593, 3.934, 8.035], [2.401, 5.958, 5.714], [9.656, 5.201, 7.544], [9.346, 6.672, 6.933], [5.654, 9.322, 11.505], [8.824, 0.057, 5.997], [6.281, 4.672, 12.004], [7.999, 7.303, 12.638], [0.772, 8.458, 10.116], [1.202, 10.078, 6.09], [2.55, 5.073, 8.17], [4.798, 6.534, 8.314], [9.455, 6.817, 12.123], [5.98, 4.46, 10.452], [6.364, 1.635, 6.025], [7.477, 2.551, 9.41], [6.475, 1.238, 7.608], [10.326, 3.35, 14.1], [3.366, 1.736, 6.379], [7.773, 1.135, 8.591], [0.888, 9.844, 7.68], [4.651, 2.729, 13.744], [8.456, 7.984, 7.258], [6.737, 3.186, 5.78], [8.123, 1.595, 16.329], [7.462, 10.491, 9.759], [1.851, 8.677, 5.496], [4.645, 0.57, 19.002], [4.559, 2.272, 23.306], [0.977, 6.577, 18.208], [9.615, 2.71, 17.149], [8.061, 9.009, 19.446], [2.808, 1.124, 23.73], [4.256, 3.104, 15.265], [9.747, 4.878, 20.107], [2.806, 10.19, 22.202], [6.312, 10.188, 22.201], [2.864, 0.068, 20.061], [4.559, 3.525, 21.724], [4.462, 3.632, 17.617], [6.311, 8.816, 23.671], [9.809, 8.815, 23.682], [8.07, 8.777, 21.719], [8.065, 0.504, 18.846], [2.807, 6.377, 23.731], [6.808, 7.338, 19.393], [4.559, 0.801, 21.915], [9.806, 4.935, 22.207], [8.058, 6.053, 21.911], [6.31, 1.124, 23.729], [0.738, 4.036, 17.59], [8.188, 5.779, 19.123], [4.558, 7.523, 23.303], [1.027, 3.956, 19.582], [1.051, 8.777, 21.719], [8.061, 3.527, 21.722], [10.162, 9.907, 19.966], [8.059, 3.658, 18.161], [4.573, 6.026, 18.62], [1.058, 0.804, 21.914], [2.806, 4.936, 22.209], [4.558, 6.05, 21.916], [4.475, 5.646, 16.657], [5.615, 2.2, 19.65], [6.31, 3.565, 23.677], [5.321, 7.37, 16.204], [8.061, 0.804, 21.911], [9.38, 7.459, 19.599], [6.368, 5.073, 16.129], [1.058, 3.526, 21.727], [2.805, 8.816, 23.671], [6.309, 6.375, 23.729], [8.061, 2.271, 23.304], [6.309, 4.937, 22.206], [0.647, 5.889, 16.439], [4.56, 8.776, 21.719], [0.613, 1.386, 17.156], [8.717, 6.22, 17.225], [4.673, 7.813, 19.707], [9.07, 2.283, 13.794], [6.472, 4.749, 20.087], [10.172, 2.291, 19.39], [8.06, 7.523, 23.302], [9.911, 4.068, 15.546], [9.804, 3.563, 23.68], [1.121, 0.77, 19.025], [0.915, 8.035, 19.593], [1.055, 7.524, 23.303], [2.796, 4.767, 20.154], [9.806, 6.371, 23.731], [9.809, 10.185, 22.204], [9.809, 1.12, 23.732], [1.056, 6.052, 21.915], [4.621, 4.057, 19.561], [7.688, 8.965, 17.254], [2.964, 8.749, 15.814], [7.254, 7.124, 16.11], [2.809, 3.566, 23.682], [1.058, 2.27, 23.309], [7.418, 0.234, 17.218], [2.356, 2.47, 19.02], [3.668, 8.606, 11.229], [7.828, 2.399, 19.853], [0.146, 8.735, 11.997], [6.228, 2.884, 16.369], [2.133, 8.346, 13.02], [6.282, 2.232, 14.059], [6.009, 9.799, 19.986], [3.135, 0.621, 17.351], [9.729, 4.641, 11.049], [4.192, 9.016, 18.169], [1.334, 10.219, 14.514], [2.781, 7.582, 20.088], [1.842, 1.114, 13.542], [5.774, 0.852, 17.274], [1.176, 2.47, 14.495], [0.081, 4.418, 12.977], [1.489, 9.31, 18.066], [2.472, 2.763, 16.676]]}, "structure_after_r2SCAN": {"cell_angstrom": [10.5, 10.5, 29.0], "elements": "O Si Si O O Si Si O O Si O O Si O O O O O Si O O O O O O O O O Si O O Si O O O Si Si O O O Si O O O Si O O Si O O Si Si Si O Si O O O O Si O O Si Si Si O Si Si O O O O Hf Hf O Hf Hf O O O Hf Hf O O O O O O O O O O Hf O O O Hf Hf Hf O O O O O O Hf O Hf O O O O O O O O O Hf Hf Hf O O O Hf O O O Hf O O Hf Hf Hf O O Hf O O Hf O O Hf O Hf Al O Lu Lu Lu Lu O O O O Lu O O O Al O O O O Lu", "tags": "10001011111010010011000010101010111011110000100001011100011010100010011012111211221212221212222112122111222112121122222121111112121121222211112211111111111111111111", "positions_angstrom": [[10.34, 0.197, 9.929], [2.773, 7.508, 6.15], [5.548, 6.995, 6.954], [3.584, 1.217, 7.895], [2.079, 1.914, 9.917], [3.217, 6.475, 8.66], [0.709, 1.416, 10.638], [1.028, 7.67, 15.093], [8.067, 7.606, 14.106], [7.958, 2.294, 12.908], [10.217, 2.63, 10.828], [2.497, 7.604, 7.749], [3.283, 9.626, 17.025], [8.548, 8.969, 5.992], [0.393, 4.509, 6.728], [7.724, 0.925, 12.112], [6.854, 7.806, 7.466], [10.115, 5.268, 9.091], [3.526, 1.264, 9.498], [2.854, 5.418, 15.893], [9.142, 8.653, 8.562], [6.147, 5.694, 6.192], [2.276, 0.732, 5.762], [8.913, 0.657, 7.529], [5.267, 4.183, 12.786], [10.33, 0.14, 5.384], [3.569, 10.308, 10.142], [8.212, 4.478, 7.436], [2.095, 8.773, 14.515], [4.796, 1.503, 5.612], [1.154, 0.653, 12.048], [2.027, 4.667, 6.682], [3.228, 6.886, 10.216], [7.842, 3.789, 12.155], [4.806, 2.226, 9.968], [0.05, 9.358, 8.982], [5.975, 3.21, 9.421], [6.999, 6.295, 12.111], [8.362, 8.899, 11.809], [3.849, 1.723, 13.094], [6.69, 4.342, 6.893], [7.545, 0.778, 5.268], [4.416, 7.71, 5.998], [2.776, 3.269, 6.272], [7.254, 10.068, 11.275], [5.593, 3.934, 8.035], [2.401, 5.958, 5.714], [9.656, 5.201, 7.544], [9.346, 6.672, 6.933], [5.863, 9.375, 11.604], [8.824, 0.057, 5.997], [6.504, 4.754, 11.895], [8.205, 7.368, 12.507], [0.823, 8.402, 10.03], [1.202, 10.078, 6.09], [2.55, 5.073, 8.17], [4.798, 6.534, 8.314], [9.649, 6.819, 12.064], [6.129, 4.522, 10.376], [6.364, 1.635, 6.025], [7.503, 2.543, 9.409], [6.475, 1.238, 7.608], [10.681, 3.447, 13.934], [3.366, 1.736, 6.379], [7.773, 1.135, 8.591], [0.888, 9.844, 7.68], [4.95, 2.782, 13.6], [8.456, 7.984, 7.258], [6.737, 3.186, 5.78], [8.465, 1.745, 16.064], [7.504, 10.483, 9.726], [1.851, 8.677, 5.496], [5.021, 0.748, 18.768], [4.942, 2.455, 23.054], [1.337, 6.586, 18.084], [9.962, 2.81, 16.932], [8.444, 9.198, 19.184], [3.191, 1.307, 23.478], [4.581, 3.174, 15.115], [10.116, 5.038, 19.868], [3.189, 10.373, 21.951], [6.694, 10.371, 21.949], [3.242, 0.226, 19.83], [4.941, 3.708, 21.472], [4.804, 3.801, 17.409], [6.694, 8.998, 23.419], [10.192, 8.997, 23.43], [8.452, 8.96, 21.468], [8.454, 0.693, 18.569], [3.189, 6.559, 23.479], [7.188, 7.513, 19.101], [4.942, 0.984, 21.663], [10.189, 5.117, 21.955], [8.441, 6.236, 21.659], [6.692, 1.306, 23.477], [1.1, 4.117, 17.321], [8.572, 5.951, 18.886], [4.941, 7.706, 23.051], [1.405, 4.148, 19.305], [1.433, 8.96, 21.468], [8.444, 3.71, 21.47], [10.516, 10.075, 19.742], [8.41, 3.798, 17.909], [4.938, 6.192, 18.4], [1.44, 0.987, 21.662], [3.188, 5.119, 21.957], [4.94, 6.233, 21.664], [4.794, 5.804, 16.433], [5.996, 2.376, 19.413], [6.693, 3.748, 23.425], [5.64, 7.528, 16.032], [8.444, 0.987, 21.659], [9.746, 7.634, 19.359], [6.698, 5.236, 15.934], [1.44, 3.708, 21.475], [3.187, 8.999, 23.419], [6.691, 6.558, 23.478], [8.444, 2.454, 23.053], [6.691, 5.12, 21.954], [0.946, 5.995, 16.256], [4.942, 8.958, 21.468], [0.93, 1.458, 16.969], [9.108, 6.362, 16.995], [5.054, 7.971, 19.466], [9.402, 2.414, 13.615], [6.859, 4.933, 19.847], [10.536, 2.465, 19.179], [8.443, 7.706, 23.05], [10.218, 4.197, 15.343], [10.187, 3.746, 23.429], [1.464, 0.922, 18.823], [1.302, 8.151, 19.37], [1.438, 7.707, 23.052], [3.173, 4.925, 19.914], [10.188, 6.554, 23.48], [10.192, 10.368, 21.953], [10.191, 1.303, 23.48], [1.439, 6.234, 21.664], [5.003, 4.247, 19.324], [8.047, 9.133, 17.024], [3.302, 8.775, 15.659], [7.566, 7.277, 15.95], [3.191, 3.748, 23.43], [1.44, 2.453, 23.057], [7.775, 0.394, 16.955], [2.699, 2.614, 18.787], [3.892, 8.611, 11.196], [8.204, 2.572, 19.615], [0.338, 8.768, 11.909], [6.587, 3.052, 16.177], [2.382, 8.426, 12.92], [6.595, 2.33, 13.91], [6.405, 9.994, 19.747], [3.494, 0.746, 17.105], [9.896, 4.67, 11.034], [4.573, 9.185, 17.958], [1.72, 10.338, 14.48], [3.168, 7.726, 19.867], [2.146, 1.178, 13.424], [6.136, 1.012, 17.06], [1.501, 2.553, 14.387], [0.533, 4.49, 12.819], [1.869, 9.419, 17.87], [2.818, 2.861, 16.447]]}, "run_times": ["melt and quench of 2 cells with the learned potential PET-MAD, 64 runs (164 atoms): 2,341 to 5,345 s each on 4 vCPUs (AMD EPYC, Intel Xeon).", "r²SCAN relaxation, 128 runs (164 atoms): 129 to 1,800 s each on 16 vCPUs (AMD EPYC, Intel Xeon).", "HSE06 single point, 4 runs (164 atoms): 453 to 1,175 s each on 16 vCPUs (AMD EPYC, Intel Xeon)."]}